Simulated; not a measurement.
{"formula": "Mn2Sb", "space_group": "P4/nmm", "property": "a calculation that gave no result", "of": "relaxed structure and ground state", "method": {"name": "OFR2", "program": "VASP 6.6.1", "in_general": "The crystal is relaxed with density functional theory in VASP, a plane-wave PAW code, using OFR2, a meta-GGA functional that takes the density's Laplacian in place of the orbitals' kinetic energy, with spin. DFT starts from a learned potential's guess (PET-MAD or PET-OMat) where that lies near the starting structure, and from the starting structure too where the guess goes far. A few collinear magnetic orders are tried wherever a moment survives, and the relaxation keeps the starting symmetry unless such an order lowers it. All this is at 0 K, for perfectly ordered crystals, without zero-point energy, spin–orbit coupling, a Hubbard U or long-range dispersion forces. VASP gives the energies, forces and stresses, and our own optimiser moves the atoms and the cell, with the stress corrected for the finite cutoff. In our tests 14 of 17 magnets with up to four atoms gave a result, for 4 to 38 core-hours each, and most larger ones hadn't after three hours on 16 CPUs. Its stress missed its energy's slope by enough to move the volumes of elemental H, Mn and Fe by 4 to 5%, and its forces on Zr were noisy by up to 0.08 eV/Å. Two elements that it doesn't take here converged in it to energies that seem too low by over 0.1 eV per atom, and a compound could do the same."}, "notes": ["Its times may leave out other runs that it had begun."], "structure": {"relaxed_in": null, "starting_structure": "a measured one from the Crystallography Open Database", "before_relaxation": {"space_group": "P4/nmm", "origin_choice": 2, "cell": {"a": 4.078, "c": 6.557}, "sites": [["Mn", "2a", 0.75, 0.25, 0], ["Mn", "2c", 0.25, 0.25, 0.2897], ["Sb", "2c", 0.25, 0.25, 0.7207]]}}, "notes_on_the_results": {"notes": ["The electrons did not reach self-consistency."]}, "run_times": {"this_calculation": ["VASP, OFR2 single point (6 atoms, 75 k-points, spin-polarised, light settings): 4.8 min on 4 vCPUs (AMD EPYC).", "The learned potential PET-OMat, finite-difference Hessian to precondition DFT's relaxation (6 atoms): 16 s on 4 vCPUs (AMD EPYC).", "VASP, OFR2 relaxation, with its SCF unconverged, 2 runs (6 atoms, 192 k-points, spin-polarised): 70 min to 4.1 h each on 16 vCPUs.", "VASP, check of an input that wasn't run, unfinished: 2 s on 16 vCPUs (AMD EPYC).", "Together these used 85 vCPU-hours."]}}